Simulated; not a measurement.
{"property": "capture of carriers at a defect's level", "host": "wurtzite AlN", "formula": "AlN", "space_group": "P6_3mc", "defect": "Zr on a site of Al next to a vacancy of Al", "symbol": "Zr_Al–v_Al", "level": "(0/-1)", "series": ["Capture at the levels of Zr_Al–v_Al in wurtzite AlN", "Capture at the (0/-1) level of Zr_Al in wurtzite AlN, alone and with a neighbouring defect", "Capture at the (0/-1) level of v_Al in wurtzite AlN, alone and with a neighbouring defect"], "method": "Every value is calculated by DFT, and not measured, in our plane-wave PAW DFT code. Each is under its method's name: the screened hybrid HSE06; DD-r²SCAN, which is r²SCAN with a share of 1/ε∞ = 0.236 of unscreened exact exchange; the middle-range hybrid HISS; or plain r²SCAN, whose gap is too narrow. The cell has 160 sites, on r²SCAN's lattice, with one mean-value k-point and smooth cutoffs centred on 480 eV (HSE06 and HISS) and 510 eV (DD-r²SCAN and r²SCAN). Each charge's start came from a search of many sites, shapes and spins in r²SCAN and HSE06, on an earlier build. HSE06 relaxed those starts. To find two states that a downhill path joins, one charge's structure is then given the other charge and relaxed. Each method relaxed both states at those spins, and followed each along the line through the minima, with closed shells kept unpolarised. Lower electronic states were searched for at both minima's structures, and not at the other points. The points take a looser SCF tolerance than the default, which moved a test's energy by under 0.2 meV. Where the carrier leaves its orbital on the defect, the difference of the two curves is extended as a straight line. Levels have Kumagai and Oba's correction (Phys. Rev. B 89, 195205), and count from that method's own band edges. The ions beyond the cell are added, as a second vibration that a point charge displaces, to the relaxation energies, Huang–Rhys factors, light, barriers and cross-sections. Cross-sections follow Alkauskas, Yan and Van de Walle (Phys. Rev. B 90, 075202), on each method's anharmonic curves. All take HSE06's electron–phonon coupling with the bands within 26 meV of the edge, uncorrected for the cell's charge, and a point charge's Sommerfeld factor at HSE06's harmonic mean mass. That analysis is by our own code. There is no spin–orbit coupling, dispersion term, vibrational entropy or narrowing of the gap by vibrations.", "lab_check": {"result": "This kind missed most of the marks that were set before it was compared with measurements. Only its levels passed. The figures are HSE06's, mostly for Si, Ge and GaN, and no gate oxide or silicon nitride was checked.", "levels": "Passed in HSE06 and DD-r²SCAN, and missed in the other two. 55 of 57 were found, and missed by 0.13 eV on average (10% of the gap), and by up to 0.67. DD-r²SCAN's missed by 0.13, HISS's by 0.18 and r²SCAN's by 0.28. Differences within a host missed by 0.14 eV, which is 90% of their mean size, though those over 0.2 eV had the right sign in 93% of pairs. The only three in oxides (Ga₂O₃ and ZnO) were all about 0.4 eV too shallow (34 to 71% of their depth). HSE06's gaps of GaN and AlN are 8% too narrow, and the other hybrids' 5 to 16% too wide. Oxides' gaps may be further off.", "relaxation_energies": "Missed. 20 were too large by 0.17 eV on average (53% of the measured mean), as an offset and not a factor, and the other hybrids' were larger still. In GaN about 0.07 eV of that comes from how the measured ones are defined. Changes within a host were good to 28%, and those over 0.1 eV had the right sign in 96% of pairs. Ten phonon energies were 37% too low, largely as they leave out the ions beyond the cell.", "light": "Missed. All 16 energies were too low, by 0.45 eV on average (17%; DD-r²SCAN's missed by 12% and HISS's by 11%) and by up to 1.3 in ZnO, though changes over 0.2 eV within a host all had the right sign. Ten widths in GaN were within 11% on average, but their order was unreliable.", "cross_sections": "Missed badly. 30 of 44 got a value. The 16 that release under three times their relaxation energy were off by a median factor of 10, and by up to 10⁵. The other 14 were off by a median factor of about 6,000, and by up to 10¹⁰ or more, nearly all too low, as were all 7 at attractive centres.", "barriers": "Missed. The cross-sections' own had a value for only 11, which missed by 0.02 eV on average, or as much as their size. Of the 16 classical barriers on the curves, 8 were under 0.1 eV, and the rest were 0.12 to 2.3 eV. So a high barrier or a small cross-section here doesn't show that the real capture is slow."}, "known_error": "A random sample, of 69 levels of 25 defects, was repeated in HSE06 in a cell about twice as large, at one k-point. In gaps over 2 eV the levels moved by 0.3% of the gap on average, the relaxation energies by 1.5% of their mean and the barriers by 5% of theirs. In narrower gaps those were 1.3%, 7% and 27%, the last mostly in a few cases. Cross-sections typically moved under twofold, but at worst by over 10⁵ (in Ge). By the later, fuller set of those repeats, about one in nine distances between the minima, and one in seven Huang–Rhys factors, moved by 10% or more. Searching 26 crossings in all coordinates changed their barriers by about 20% of their mean, and lowered 5 by over 0.1 eV. In a small cell, VASP's HSE06 repeated 172 sums of the two relaxation energies to 0.3% of their mean in the wider gaps, and to 0.5% in the narrower. In one more it ended in another electronic state, and was 55% higher. A barrier that rests on an extended curve is rough. Searching 61 defects again, with three times the random moves, found a lower state at 7 of their 183 stable charges (4%).", "definitions": "Q is the mass-weighted distance along the straight line from the higher charge's minimum (x = 0) to the lower's (x = 1). A charge's relaxation energy is its energy at the other's structure above its own minimum. Its phonon energy is from the cell's curvature along Q about that minimum, and its Huang–Rhys factor counts the phonons in its relaxation. A barrier on the curves is the least classical energy at which the two states meet, with the carrier at its band's edge. Tunnelling or a crossing off the line can make a real activation energy far lower, and a repulsive centre's field adds to it. Marcus's is (released − λ)²/4λ, for the mean relaxation energy λ, where the two are within twofold. A capture is inverted if it releases more than the final charge's relaxation energy. Light's energies are vertical ones, between the level and that band's edge. They're given where they lie in the gap and both charges keep the carrier on the defect, and don't show that it glows. A width is at half height, for a Gaussian. It takes one vibration along the line for all those in the cell, and so is narrower than they would give wherever soft and stiff ones both take part. A cross-section is for direct capture by many phonons alone, into one final structure, and is the coefficient over √(3kT/m), with the density-of-states mass. It leaves out capture through excited or hydrogen-like states, other vibrations, Auger capture and light, so a real one can be far larger. The carrier is taken to be in its band, though many oxides trap holes by themselves. A host's atom between the sites, with an empty site beside it, has sometimes just swung aside by about 1 Å, with its bonds whole. A small v is a vacancy.", "notes_with_values_in_HSE06_unless_they_name_another_method": ["Some of these results are doubtful; see the notes after them."], "band_gap_eV": {"HSE06": 5.59, "DD-r²SCAN": 6.65, "HISS": 6.62, "r²SCAN": 4.91}, "level_above_valence_band_eV": {"HSE06": 1.95, "DD-r²SCAN": 2.53, "HISS": 2.49, "r²SCAN": 1.42}, "distance_between_the_minima_u½Å": {"HSE06": 1.23, "DD-r²SCAN": 1.22, "HISS": 1.23, "r²SCAN": 1.11}, "longest_move_of_an_atom_Å": {"HSE06": 0.12, "DD-r²SCAN": 0.12, "HISS": 0.13, "r²SCAN": 0.1}, "part_of_each_relaxation_energy_from_ions_beyond_the_cell_eV": 0.2, "states": [{"charge": 0, "net_spin_μB": 2, "structure_in_HSE06": "One Zr lies 0.39 Å from a 4-fold site of Al, with 5 N at 1.95 to 2.56 Å. A 4-fold site of Al is empty, 2.71 Å from the Zr.", "relaxation_energy_eV": {"HSE06": 0.79, "DD-r²SCAN": 0.85, "HISS": 0.9, "r²SCAN": 0.62}, "phonon_energy_meV": {"HSE06": 57, "DD-r²SCAN": 60, "HISS": 61, "r²SCAN": 54}, "Huang_Rhys_factor": {"HSE06": 12.0, "DD-r²SCAN": 13.0, "HISS": 13.0, "r²SCAN": 9.6}}, {"charge": -1, "net_spin_μB": 1, "structure_in_HSE06": "One Zr lies 0.41 Å from a 4-fold site of Al, with 5 N at 1.93 to 2.53 Å. A 4-fold site of Al is empty, 2.69 Å from the Zr.", "relaxation_energy_eV": {"HSE06": 0.72, "DD-r²SCAN": 0.85, "HISS": 0.91, "r²SCAN": 0.54}, "phonon_energy_meV": {"HSE06": 59, "DD-r²SCAN": 63, "HISS": 65, "r²SCAN": 52}, "Huang_Rhys_factor": {"HSE06": 10.0, "DD-r²SCAN": 12.0, "HISS": 13.0, "r²SCAN": 8.4}}], "electron_capture": {"reaction": "Zr_Al–v_Al(0) + e⁻ → Zr_Al–v_Al(-1)", "centre": "neutral", "energy_released_eV": {"HSE06": 3.64, "DD-r²SCAN": 4.11, "HISS": 4.13, "r²SCAN": 3.49}, "barrier_rests_on_an_extended_curve_in": "HSE06, DD-r²SCAN, HISS and r²SCAN", "barrier_on_the_curves_eV": {"HSE06": "over 2.5", "DD-r²SCAN": "over 2.5", "HISS": "over 2.5", "r²SCAN": "over 2.5"}, "Marcus's_barrier_eV": {"HSE06": "over 2.5", "DD-r²SCAN": "over 2.5", "HISS": "over 2.5", "r²SCAN": "over 2.5"}, "emitted_light_eV": {"HSE06": 2.92, "DD-r²SCAN": 3.26, "HISS": 3.22, "r²SCAN": 2.94}, "its_width_at_0_K_eV": {"HSE06": 0.45, "DD-r²SCAN": 0.55, "HISS": 0.6, "r²SCAN": 0.44}, "absorbed_light_that_frees_the_carrier_eV": {"HSE06": 4.43, "DD-r²SCAN": 4.97, "HISS": 5.03, "r²SCAN": 4.11}, "doubts_on_the_cross_section": "In HSE06 the capture releases over three times its relaxation energy, where one vibration gives far too little, and other routes usually take over.", "direct_multiphonon_cross_section_at_300_K_cm²": {"HSE06": "under 1e-24", "DD-r²SCAN": "under 1e-24", "HISS": "under 1e-24", "r²SCAN": "under 1e-24"}, "in_HSE06": {"coupling_eV_per_u½Å": 0.0091, "coupling_taken_at": "Zr_Al–v_Al(-1)", "Sommerfeld_factor_at_300_K": 1.0}}, "hole_capture": {"reaction": "Zr_Al–v_Al(-1) + h⁺ → Zr_Al–v_Al(0)", "centre": "attractive", "energy_released_eV": {"HSE06": 1.95, "DD-r²SCAN": 2.53, "HISS": 2.49, "r²SCAN": 1.42}, "barrier_rests_on_an_extended_curve_in": "HSE06, DD-r²SCAN, HISS and r²SCAN", "Marcus's_barrier_eV": {"HSE06": 0.48, "DD-r²SCAN": 0.83, "HISS": 0.69, "r²SCAN": 0.3}, "emitted_light_eV": {"HSE06": 1.16, "DD-r²SCAN": 1.68, "HISS": 1.58, "r²SCAN": 0.79}, "its_width_at_0_K_eV": {"HSE06": 0.55, "DD-r²SCAN": 0.58, "HISS": 0.6, "r²SCAN": 0.5}, "absorbed_light_that_frees_the_carrier_eV": {"HSE06": 2.67, "DD-r²SCAN": 3.38, "HISS": 3.4, "r²SCAN": 1.96}, "doubts_on_the_cross_section": "An attractive centre often captures much faster through its hydrogen-like states.", "direct_multiphonon_cross_section_at_300_K_cm²": {"HSE06": 6.9e-17, "DD-r²SCAN": 1.5e-19, "HISS": 1.3e-18, "r²SCAN": 1.4e-15}, "its_range_among_the_hybrids_in_decades": 2.7, "in_HSE06": {"coupling_eV_per_u½Å": 0.042, "coupling_taken_at": "Zr_Al–v_Al(0)", "Sommerfeld_factor_at_300_K": 16.0, "coefficient_at_300_K_cm³_per_s": 6.4e-10, "cross_section_cm²": {"150 K": 8.2e-17, "450 K": 1e-16}, "its_activation_energy_near_300_K_eV": 0.01}}, "agreement_between_methods": {"the_level_lies": {"in the gap's lower half": "HSE06, DD-r²SCAN, HISS and r²SCAN"}, "the_lower_barrier_on_the_curves_is": {"the hole's": "HSE06, DD-r²SCAN, HISS and r²SCAN"}, "the_electron's_capture_is": {"inverted": "HSE06, DD-r²SCAN, HISS and r²SCAN"}, "the_hole's_capture_is": {"inverted": "HSE06, DD-r²SCAN, HISS and r²SCAN"}, "range_of_λ_among_the_hybrids_as_percent_of_its_mean": 18}, "atoms_in_HSE06": {"orbital_that_takes_the_carrier": "By Löwdin's projections at x = 0.5 and one k-point, which can make like atoms differ, it has 67% on N6 (mostly p), and 3% on the half of the atoms that is furthest from the defect.", "bonds_and_near_distances_that_change_most_Å_from_0_to_-1": ["Al1–N6 1.891 → 1.801", "Al3–N6 1.873 → 1.792", "Al2–N6 1.870 → 1.794", "N6–N5 3.560 → 3.488", "N5–N1 3.310 → 3.379", "N1–N2 3.314 → 3.369", "Al1–N8 1.871 → 1.910", "N2–Zr1 2.565 → 2.526", "N9–Al2 1.872 → 1.910"], "shortest_distances_between_a_vacancy's_neighbours_Å": ["N–N 3.32 → 3.32 (3.07 in the perfect crystal)", "N–N 3.31 → 3.37 (3.07 in the perfect crystal)", "N–N 3.31 → 3.38 (3.07 in the perfect crystal)", "N–N 3.51 → 3.46 (3.11 in the perfect crystal)", "N–N 3.49 → 3.51 (3.11 in the perfect crystal)", "N–N 3.56 → 3.49 (3.11 in the perfect crystal)"], "columns": "atom | place at x = 0, in Å from the defect's middle | move to x = 1, in Å | moments at x = 0 and 1, in μB | Bader charges likewise", "nearest_atoms": ["Zr1 | 0.73 0.42 1.06 | 0.01 0.01 -0.03 | 0.01 0.00 | 2.37 2.37", "N1 | -0.95 -0.55 0.97 | 0.01 0.03 0.09 | 0.04 0.01 | -2.08 -2.09", "N2 | 0.97 0.56 -1.49 | 0.02 0.02 0.02 | 0.03 0.01 | -2.37 -2.38", "N3 | 2.53 -0.55 0.79 | 0.01 -0.01 0.00 | 0.00 0.00 | -2.29 -2.30", "N4 | 0.80 2.47 0.79 | 0.00 0.01 0.00 | 0.00 0.00 | -2.30 -2.30", "N5 | -2.51 0.60 -1.72 | 0.00 0.00 0.00 | 0.73 0.72 | -1.75 -1.76", "N6 | -0.74 -2.49 -1.72 | -0.01 0.08 0.04 | 0.73 0.02 | -1.75 -2.40", "N7 | 0.82 0.47 3.28 | 0.01 0.01 0.00 | 0.00 0.00 | -2.34 -2.35", "N8 | -0.72 -0.42 -4.08 | 0.00 0.00 0.00 | 0.02 0.01 | -2.47 -2.48", "Al1 | -0.73 -2.22 -3.59 | 0.00 -0.01 0.12 | 0.03 0.00 | 2.48 2.48", "Al2 | 0.88 -3.13 -1.03 | -0.09 0.03 -0.04 | 0.03 0.00 | 2.48 2.48", "Al3 | -2.34 -3.15 -1.01 | 0.08 0.02 -0.04 | 0.03 0.00 | 2.48 2.48", "N9 | 2.40 -2.25 -1.66 | -0.01 -0.01 0.00 | 0.00 0.00 | -2.49 -2.49"]}, "curves_in_HSE06": {"columns": "x | Q in u½Å | the cell's energy in eV above its own minimum, of Zr_Al–v_Al(0) | of Zr_Al–v_Al(-1). Brackets mark a point that the curve leaves out, as one charge's electrons are changing their state there or before it, and a dash one that wasn't obtained.", "points": ["-2.18 | -2.67 | 2.587 | –", "-1.58 | -1.94 | 1.391 | –", "-1.02 | -1.25 | 0.594 | (1.409)", "-0.49 | -0.60 | 0.138 | (0.861)", "0.00 | 0.00 | 0.000 | 0.519", "0.25 | 0.31 | 0.037 | 0.324", "0.50 | 0.61 | 0.147 | 0.151", "0.75 | 0.92 | 0.331 | 0.039", "1.00 | 1.23 | 0.587 | 0.000", "1.48 | 1.81 | (1.246) | 0.149", "1.95 | 2.40 | (1.852) | 0.608", "2.43 | 2.99 | – | 1.407", "2.93 | 3.60 | – | 2.607"]}, "host_crystal": {"primitive_cell_Å": ["3.1071 0.0000 0.0000", "-1.5536 2.6908 0.0000", "0.0000 0.0000 4.9789"], "supercell_matrix": [[-4, 0, 0], [1, -2, 2], [2, 5, 0]], "nearest_image_Å": 12.4, "means_over_directions_in_r²SCAN": {"optical_permittivity": 4.24, "static_permittivity": 8.23, "mean_longitudinal_optical_phonon_meV": 113}, "masses_of_one_band_and_valley_in_HSE06": {"electron": {"density_of_states": 0.3, "harmonic_mean": 0.3}, "hole": {"density_of_states": 1.6, "harmonic_mean": 0.64}}}, "notes_on_the_results": {"notes_with_values_in_HSE06_unless_they_name_another_method": ["In r²SCAN the carrier moves to other atoms on the way to the conduction band, and the curves follow it. Its first orbital might give a lower barrier."]}, "run_times": ["HSE06 relaxation and search for lower electronic states in our DFT code, 3 runs (159 atoms): 18 to 28 s each on one H100.", "HSE06 in our DFT code: both charges' relaxations, the points of both curves, and the searches for lower electronic states (159 atoms): 150 s on one H100.", "HSE06 relaxation of the perfect supercell, and band edges in the primitive cell, in our DFT code (160 atoms): 16 s on one H200.", "HSE06 electron–phonon couplings with the band edges in our DFT code (159 atoms): 123 s on one H100.", "DD-r²SCAN in our DFT code: both charges' relaxations, the points of both curves, and the searches for lower electronic states (159 atoms): 223 s on one H100.", "DD-r²SCAN relaxation of the perfect supercell, and band edges in the primitive cell, in our DFT code (160 atoms): 17 s on one H200.", "HISS in our DFT code: both charges' relaxations, the points of both curves, and the searches for lower electronic states (159 atoms): 193 s on one H100.", "HISS relaxation of the perfect supercell, and band edges in the primitive cell, in our DFT code (160 atoms): 34 s on one H200.", "r²SCAN in our DFT code: both charges' relaxations, the points of both curves, and the searches for lower electronic states (159 atoms): 545 s on 32 vCPUs (Intel Xeon 6975P-C).", "r²SCAN relaxation of the perfect supercell, and band edges in the primitive cell, in our DFT code (160 atoms): 12 s on one H200."]}